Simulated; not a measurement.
{"formula": "LaAu2Ge2", "space_group": "I4/mmm", "property": "sound speeds, the Debye temperature, and rough estimates of the thermal conductivity", "method": {"name": "Christoffel's equation for sound, starting from the crystal as relaxed in SCAN", "program": "VASP 6.6.1", "run_in": "SCAN", "by_quantity": ["Debye temperature, longitudinal speed of sound, transverse speed of sound: SCAN, from the elastic constants"], "in_general": "The elastic constants, from strained cells in the ground state's own method, give the speeds and the Debye temperature. Cahill's model gives the conductivity of a glass, and Slack's formula a rough one for the crystal, with no scattering calculated and the anharmonicity guessed from Poisson's ratio. In our test on 51 measured crystals, with r²SCAN's elastic constants, Slack's was typically off by a factor of 2.6, either way. The ground state's own program gives the stresses. Our own scripts fit the elastic constants to them, and apply the published formulas."}, "caution": "Some of these results are doubtful; see the notes after them.", "values": {"longitudinal_sound_speed_of_a_polycrystal_in_km/s": 3.72, "shear_sound_speed_of_a_polycrystal_in_km/s": 1.8, "Debye_mean_of_the_sound_speeds_in_km/s": 2.01, "highest_sound_speed_in_any_direction_in_km/s": 3.95, "lowest_sound_speed_in_any_direction_in_km/s": 1.38, "acoustic_impedance_of_a_polycrystal_in_MRayl": 40.8, "Debye_temperature_from_the_elastic_constants_in_K": 218, "least_lattice_thermal_conductivity_at_300_K_by_Cahill's_model_in_W/(m_K)": 0.52, "lattice_thermal_conductivity_at_300_K_by_Slack's_formula_in_W/(m_K)": null}, "structure": {"cell": {"a": 4.506, "c": 10.123}, "sites": [["La", "2a", 0, 0, 0], ["Au", "4d", 0, 0.5, 0.25], ["Ge", "4e", 0, 0, 0.3769]], "relaxed_in": "SCAN", "starting_structure": "a calculated one from the Alexandria database"}, "notes_on_the_results": {"notes": ["Sound, from the elastic constants by VASP's SCAN: in a polycrystal 3.72 km/s lengthwise and 1.80 in shear, from a bulk modulus of 104 GPa, a shear modulus of 35.7 GPa and a density of 10.96 g/cm³. Its acoustic impedance is 40.8 MRayl.", "The three waves' speeds in km/s are 3.78, 2.05 and 1.38 along a; 3.79, 2.05 and 2.05 along c. Over all directions they range from 1.38 to 3.95.", "Debye temperature: 218 K, from a mean speed of 2.01 km/s, which is over the single crystal's directions and weights the slowest waves most.", "Cahill's model gives 0.52 W/(m K) at 300 K for the conductivity that its lattice would have as a glass, which is roughly the least that it could have.", "In SCAN it is a metal, whose electrons carry and scatter heat, so Slack's estimate is left out.", "A strain moves atoms by up to 0.09 Å, so a constant may depend on the strain's size."]}, "run_times": {"this_calculation": ["The learned potential PET-OMat, finite-difference Hessian to precondition DFT's relaxation, 5 runs (5 atoms): 8 to 9 s each on 4 vCPUs (AMD EPYC), summing to 44 s.", "VASP, SCAN relaxation in a fixed cell for the elastic constants, 4 runs (5 atoms, 15×15×15 k-mesh): from 18 min (3 steps) to 99 min (5 steps) on 32 vCPUs, summing to 3.8 h.", "VASP, SCAN relaxation in a fixed cell for the elastic constants (5 atoms, 15×15×15 k-mesh, 2 steps): 11 min on 16 vCPUs (Intel Xeon).", "VASP, SCAN single point for the elastic constants (5 atoms, 15×15×15 k-mesh): 6.7 min on 16 vCPUs (Intel Xeon).", "Together these used 126 vCPU-hours."]}}